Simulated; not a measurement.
{"material": "Cmcm TaB(001) on Fm-3m ZrC(100)", "family": "joints between two conductors", "design": {"substrate": "ZrC", "film": "TaB", "fit": 1}, "method": "One abrupt interface between two stoichiometric slabs in vacuum, at 0 K, with the film strained to the substrate. Indices are on the axes of each space group's standard setting. Each crystal was relaxed beforehand in r²SCAN+rVV10 in VASP. The learned potential PET-MAD ranked its faces and endings, and with D3 chose the arrangement, and but for magnetic metals and some other magnets set the film's thinning and inner displacements and each slab's far face, which DFT holds as they are. r²SCAN+rVV10 in our DFT code (PAW, 480 eV, dipole correction) relaxed up to 6 Å on each side of the interface, and the same atoms of each slab alone, for up to three pairs of endings. The values are those of the pair with the highest work of separation less the cost of its two cuts, which is the potential's less what the bare slabs gain in DFT.", "check_against_measurements": {"summary": "The works were compared with published values for 30 pairs. The 6 pairs of solid elements, whose values rest on estimated surface energies, were 0.27 J/m² off (root mean square), but the 24 of a metal on a carbide, nitride or boride, mostly measured as liquid drops and then raised by 28% (the median by which the solid metals' calculated surface energies exceed their liquids' measured surface tensions), were 1.3 J/m² too high on average, and their differences hardly beat predicting none (1.15 against 1.26 J/m²). The work functions of 41 faces, nearly all of elements, were 0.31 eV off, and 0.11 eV too low on average. Works between other compounds, and the distance, are unchecked. About a fifth of the library was added after this comparison: most of its magnets, ordered alloys and semimetals, every crystal of over 24 atoms, and those with Pr, Nd or a noble gas.", "properties": {"work of separation": {"bar": "missed, with an error in a change of 1.18 J/m², against a bar of 0.45 and 1.44 for predicting no change", "least_change_taken_as_resolved": "1.45 J/m²"}, "contact potential": {"bar": "missed, with an error in a change of 0.41 eV, against a bar of 0.30 and 0.82 for predicting no change", "least_change_taken_as_resolved": "0.45 eV"}}}, "warnings": ["Nothing tests how far the two crystals would react in time, or whether this interface could be grown. Other faces, endings or oxygen contents can give very different values."], "caution": "Some of these results are doubtful; see the notes after them.", "substrate": {"formula": "ZrC", "space_group": "Fm-3m", "lattice_lengths_A": [4.705, 4.705, 4.705], "face": "(100)", "cells_in_the_ending": 1, "outer_planes_before_relaxing": "ZrC, ZrC at 2.4 Å", "on_the_relaxed_bare_face": "each element's outermost atom lies at a depth of 0.0 Å for C and 0.1 Å for Zr", "bare_work_function_eV": 4.1}, "film": {"formula": "TaB", "space_group": "Cmcm", "lattice_lengths_A": [3.273, 8.664, 3.15], "face": "(001)", "cells_in_the_ending": 1, "outer_planes_before_relaxing": "TaB, TaB at 1.6 Å", "on_the_relaxed_bare_face": "each element's outermost atom lies at a depth of 0.0 Å for Ta and 0.0 Å for B", "note": "The lattice lengths are the unstrained crystal's, and the bare levels the strained film's.", "bare_work_function_eV": 3.68}, "fit": "4 cells of TaB(001) on 5 of ZrC(100), with [100] along [011], in 55.4 Å² and 114 atoms; the film is strained by +1.7% and −4.0% in the plane and +0.4% along its normal", "values": {"work_of_separation_J_per_m2": 2.97, "shortest_distance_across_A": 1.53, "contact_potential_eV": -0.42}, "standard_errors": {}, "definitions": {"work_of_separation_J_per_m2": "The energy to part the interface into two relaxed slabs, with the film still strained.", "shortest_distance_across_A": "The shortest distance between an atom of the substrate and one of the film.", "contact_potential_eV": "The film's work function less the substrate's, on the bare faces that join."}, "search": ["the learned potential PET-MAD, with D3's dispersion, relaxed 32 placings, and has a work of separation of 3.52 J/m² for this one", "ZrC ends, before relaxing and in one cell of its face, in ZrC, ZrC at 2.4 Å", "TaB ends, before relaxing and in one cell of its face, in TaB, TaB at 1.6 Å"], "other_endings": [], "bonding": "shortest distance across 1.53 Å (B–C, the film's atom first); contacts within 1.17 times their covalent radii and 0.7 Å of both atoms' shortest: B–C 3.6 per nm² at 1.53–1.72 Å, Ta–C 9.0 per nm² at 2.17–2.38 Å, B–Zr 3.6 per nm² at 2.51–2.60 Å, Ta–Zr 5.4 per nm² at 2.75–2.92 Å", "structure": {"cell_A": [[3.327, 0.0, 0.0], [0.0, 16.636, 0.0], [0.0, 0.0, 35.84]], "symbols": "Zr C Zr C Zr C Zr C Zr C Zr C Zr C Zr C Zr C Zr C Zr C Zr C Zr C Zr C Zr C Zr C Zr C Zr C Zr C Zr C Zr C Zr C Zr C Zr C Zr C Ta B Ta B Ta B Ta B Ta B Ta B Ta B Ta B Ta B Ta B Ta B Ta B Ta B Ta B Ta B Ta B Ta B Ta B Ta B Ta B Ta B Ta B Ta B Ta B Ta B Ta B Ta B Ta B Ta B Ta B Ta B Ta B", "substrate_atoms": 50, "positions_from_the_learned_potential_A": [[3.32, 16.64, 6.66], [1.66, 1.66, 6.58], [1.66, 1.66, 8.95], [3.32, 16.63, 8.91], [0.0, 0.0, 11.27], [1.66, 1.66, 11.27], [1.7, 1.67, 13.51], [0.02, 0.0, 13.53], [0.04, 0.1, 15.7], [1.74, 1.66, 15.84], [3.32, 3.33, 6.66], [1.66, 4.99, 6.58], [1.66, 4.99, 8.95], [3.32, 3.33, 8.91], [0.0, 3.33, 11.27], [1.66, 4.99, 11.27], [1.7, 5.0, 13.59], [0.04, 3.33, 13.55], [0.13, 3.24, 15.72], [1.76, 4.8, 16.08], [3.32, 6.65, 6.66], [1.66, 8.31, 6.58], [1.66, 8.32, 8.95], [3.32, 6.65, 8.91], [0.0, 6.65, 11.27], [1.66, 8.32, 11.27], [1.62, 8.32, 13.7], [3.32, 6.64, 13.66], [3.27, 6.52, 15.98], [1.56, 8.22, 16.07], [3.32, 9.98, 6.66], [1.66, 11.64, 6.58], [1.66, 11.65, 8.95], [3.32, 9.98, 8.91], [0.0, 9.98, 11.27], [1.66, 11.65, 11.27], [1.64, 11.63, 13.61], [3.29, 10.01, 13.78], [3.18, 9.87, 16.14], [1.43, 11.53, 16.86], [3.32, 13.31, 6.66], [1.66, 14.97, 6.58], [1.66, 14.97, 8.95], [3.32, 13.31, 8.91], [0.0, 13.31, 11.27], [1.66, 14.97, 11.27], [1.67, 14.96, 13.57], [3.32, 13.28, 13.72], [0.03, 13.64, 16.01], [1.67, 15.14, 15.93], [1.34, 13.97, 29.26], [1.34, 11.42, 29.2], [3.0, 12.19, 27.75], [3.0, 14.6, 27.69], [1.34, 13.93, 26.13], [1.34, 11.49, 26.12], [3.0, 12.18, 24.55], [3.0, 14.62, 24.55], [1.35, 13.94, 22.99], [1.35, 11.49, 23.0], [3.03, 12.15, 21.44], [3.04, 14.63, 21.44], [1.41, 13.86, 19.93], [1.37, 11.47, 19.87], [3.04, 12.11, 18.32], [3.11, 14.4, 18.49], [1.34, 5.65, 29.26], [1.34, 3.1, 29.2], [3.0, 3.87, 27.75], [3.0, 6.28, 27.69], [1.34, 5.61, 26.13], [1.34, 3.17, 26.12], [3.0, 3.86, 24.55], [3.0, 6.3, 24.55], [1.32, 5.6, 22.99], [1.31, 3.18, 22.96], [2.94, 3.85, 21.36], [2.98, 6.31, 21.45], [1.3, 5.64, 19.87], [1.19, 3.24, 19.81], [2.6, 4.12, 18.14], [3.01, 6.41, 18.46], [3.0, 1.5, 29.26], [3.0, 15.58, 29.2], [1.34, 16.34, 27.75], [1.34, 2.12, 27.69], [3.0, 1.45, 26.13], [3.0, 15.65, 26.12], [1.34, 16.34, 24.55], [1.34, 2.14, 24.55], [2.99, 1.46, 22.91], [3.01, 15.67, 22.95], [1.37, 16.36, 21.32], [1.29, 2.11, 21.24], [2.92, 1.47, 19.49], [3.08, 15.62, 19.78], [1.5, 15.91, 18.06], [1.92, 1.61, 17.35], [3.0, 9.81, 29.26], [3.0, 7.26, 29.2], [1.34, 8.03, 27.75], [1.34, 10.44, 27.69], [3.0, 9.77, 26.13], [3.0, 7.33, 26.12], [1.34, 8.02, 24.55], [1.34, 10.46, 24.55], [3.01, 9.76, 22.99], [2.99, 7.33, 22.99], [1.33, 8.04, 21.43], [1.36, 10.43, 21.4], [3.03, 9.77, 19.77], [3.0, 7.39, 19.89], [1.4, 8.02, 18.21], [1.39, 10.47, 18.19]], "relaxed_positions_A": [[3.32, 16.64, 6.66], [1.66, 1.66, 6.58], [1.66, 1.66, 8.95], [3.32, 16.63, 8.91], [0.0, 0.0, 11.27], [1.66, 1.66, 11.27], [1.7, 1.67, 13.52], [0.01, 0.01, 13.55], [0.03, 0.1, 15.72], [1.73, 1.66, 15.87], [3.32, 3.33, 6.66], [1.66, 4.99, 6.58], [1.66, 4.99, 8.95], [3.32, 3.33, 8.91], [0.0, 3.33, 11.27], [1.66, 4.99, 11.27], [1.69, 5.0, 13.59], [0.04, 3.33, 13.57], [0.12, 3.25, 15.74], [1.75, 4.82, 16.06], [3.32, 6.65, 6.66], [1.66, 8.31, 6.58], [1.66, 8.32, 8.95], [3.32, 6.65, 8.91], [0.0, 6.65, 11.27], [1.66, 8.32, 11.27], [1.63, 8.31, 13.7], [3.31, 6.65, 13.67], [3.28, 6.51, 15.99], [1.55, 8.22, 16.09], [3.32, 9.98, 6.66], [1.66, 11.64, 6.58], [1.66, 11.65, 8.95], [3.32, 9.98, 8.91], [0.0, 9.98, 11.27], [1.66, 11.65, 11.27], [1.63, 11.63, 13.61], [3.29, 10.01, 13.79], [3.19, 9.86, 16.17], [1.44, 11.55, 16.88], [3.32, 13.31, 6.66], [1.66, 14.97, 6.58], [1.66, 14.97, 8.95], [3.32, 13.31, 8.91], [0.0, 13.31, 11.27], [1.66, 14.97, 11.27], [1.67, 14.96, 13.58], [3.32, 13.28, 13.72], [0.03, 13.64, 16.02], [1.67, 15.14, 15.95], [1.34, 13.98, 29.31], [1.34, 11.43, 29.25], [3.0, 12.2, 27.8], [3.0, 14.61, 27.74], [1.34, 13.94, 26.18], [1.34, 11.5, 26.17], [3.0, 12.19, 24.6], [3.0, 14.63, 24.6], [1.36, 13.94, 23.04], [1.35, 11.49, 23.05], [3.03, 12.16, 21.49], [3.04, 14.64, 21.49], [1.41, 13.86, 19.97], [1.37, 11.49, 19.92], [3.04, 12.12, 18.36], [3.11, 14.4, 18.5], [1.34, 5.67, 29.31], [1.34, 3.11, 29.25], [3.0, 3.88, 27.8], [3.0, 6.29, 27.74], [1.34, 5.62, 26.18], [1.34, 3.19, 26.17], [3.0, 3.87, 24.6], [3.0, 6.31, 24.6], [1.33, 5.6, 23.04], [1.32, 3.18, 23.02], [2.94, 3.84, 21.41], [2.99, 6.32, 21.5], [1.31, 5.64, 19.93], [1.19, 3.24, 19.82], [2.58, 4.16, 18.19], [3.04, 6.39, 18.48], [3.0, 1.51, 29.31], [3.0, 15.59, 29.25], [1.34, 16.35, 27.8], [1.34, 2.13, 27.74], [3.0, 1.46, 26.18], [3.0, 15.66, 26.17], [1.34, 16.35, 24.6], [1.34, 2.15, 24.6], [2.99, 1.46, 22.95], [3.02, 15.68, 23.0], [1.37, 16.36, 21.36], [1.3, 2.11, 21.28], [2.92, 1.46, 19.53], [3.08, 15.62, 19.83], [1.49, 15.9, 18.11], [1.93, 1.59, 17.39], [3.0, 9.82, 29.31], [3.0, 7.27, 29.25], [1.34, 8.04, 27.8], [1.34, 10.45, 27.74], [3.0, 9.78, 26.18], [3.0, 7.34, 26.17], [1.34, 8.03, 24.6], [1.34, 10.47, 24.6], [3.01, 9.77, 23.03], [3.0, 7.33, 23.04], [1.34, 8.04, 21.47], [1.36, 10.44, 21.44], [3.03, 9.77, 19.8], [3.02, 7.38, 19.92], [1.42, 7.99, 18.24], [1.39, 10.48, 18.21]], "largest_force_eV_per_A": 0.025}, "notes_on_the_results": {"warnings": ["The crystals have begun to react or mix, and the values include that. These atoms have lost at least half of their shortest bonds to their own crystal, and are bonded to the other: 1 B of TaB (from B to C)."]}, "run_times": ["structure search with the learned potential PET-MAD and D3 (114 atoms): 174 s on 16 vCPUs (AMD EPYC).", "r²SCAN+rVV10 relaxation of a slab in our DFT code, 3 runs (50 to 114 atoms): 29 to 413 s each on 16 vCPUs (Intel Xeon).", "r²SCAN+rVV10 single point of a slab in our DFT code, 3 runs (50 to 114 atoms): 25 to 233 s each on 16 vCPUs (Intel Xeon)."]}